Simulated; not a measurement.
{"series": "CH2CCHCCH2* → CH2CCHCCH* + H*, on the clean faces of conductors", "what_changes": "the face", "about": "These values are gathered from the members' own records, and the series may have further members that aren't given here. A pair of members is compared in the methods that have both. The methods disagree on it if two put it in opposite orders, each by more than any stated margin, and it's otherwise too close to tell if one is within that margin. Signs are counted likewise. A percentage is null where the mean size is within the margin. Agreement between methods doesn't show that they're right.", "quantities": [{"quantity": "the reaction's energy, in eV", "methods_and_checks": ["Plane-wave PAW DFT. rev-vdW-DF2 made the structures and vibrations, from starts that learned potentials proposed, and r²SCAN+rVV10, optB88-vdW and RPBE are single points on those structures. optB88-vdW is close kin to rev-vdW-DF2, so their agreement shows little, and RPBE has no dispersion, so it binds large fragments too weakly. A star marks what is adsorbed. Each fragment is alone in its cell on a clean face, where a film that grows is crowded and rough. Energies are electronic, with no zero-point energy unless they say so. Against 9 binding energies of H, O and small molecules on Ru, Rh and Ir, derived from measurements, the mean absolute error was 0.33 eV (29% of the mean size) in rev-vdW-DF2, 0.49 (43%) in r²SCAN+rVV10, 0.33 (29%) in optB88-vdW and 0.29 (25%) in RPBE. In rev-vdW-DF2, all of them were too strong. RPBE's error is mostly that of NH₃ and two alkanes, which it binds too weakly or not at all. In rev-vdW-DF2, 7 differences between them of over 0.2 eV (0.61 on average) were 25% off, and 100% had the right sign. So rev-vdW-DF2 missed our pass mark (0.2 eV and 25%, with differences under 50% off and 85% right in sign). Trends between faces are barely tested. No measured case had a halogen, a precursor or a large ligand, or was on Mo or a compound."], "members": [{"member": "Mo(111)", "rev-vdW-DF2": -0.4, "r²SCAN+rVV10": -0.49, "optB88-vdW": -0.21, "RPBE": -0.12}, {"member": "NiAl(110)", "rev-vdW-DF2": 0.3, "r²SCAN+rVV10": 0.14, "optB88-vdW": 0.41, "RPBE": 0.31}, {"member": "NiSi(010)", "rev-vdW-DF2": 0.13, "r²SCAN+rVV10": 0.04, "optB88-vdW": 0.18, "RPBE": 0.19}, {"member": "NiSi(111)", "rev-vdW-DF2": -0.17, "r²SCAN+rVV10": -0.23, "optB88-vdW": -0.24, "RPBE": -0.19}, {"member": "PtSi(011)", "rev-vdW-DF2": -0.06, "r²SCAN+rVV10": -0.28, "optB88-vdW": -0.11, "RPBE": -0.27}, {"member": "RhAl(110)", "rev-vdW-DF2": 0.21, "r²SCAN+rVV10": 0.09, "optB88-vdW": 0.36, "RPBE": 0.2}, {"member": "RuAl(100)", "rev-vdW-DF2": 0.21, "r²SCAN+rVV10": 0.09, "optB88-vdW": 0.42, "RPBE": 0.59}, {"member": "η₂-CuAl(001)", "rev-vdW-DF2": 0.55, "r²SCAN+rVV10": 0.65, "optB88-vdW": 0.45, "RPBE": 0.64}, {"member": "θ-CuAl₂(001)", "rev-vdW-DF2": 0.7, "r²SCAN+rVV10": 0.72, "optB88-vdW": 0.63, "RPBE": 0.68}], "agreement": {"margin": 0.05, "all methods but RPBE": {"on_each_member's_sign": {"agree": 8, "disagree": 0, "too_close_to_tell": 1}, "on_each_pair's_order": {"agree": 27, "disagree": 0, "too_close_to_tell": 9}}, "all methods": {"on_each_member's_sign": {"agree": 8, "disagree": 0, "too_close_to_tell": 1}, "on_each_pair's_order": {"agree": 25, "disagree": 4, "too_close_to_tell": 7}}, "r²SCAN+rVV10 against rev-vdW-DF2": {"on_each_member's_sign": {"agree": 8, "disagree": 0, "too_close_to_tell": 1}, "on_each_pair's_order": {"agree": 30, "disagree": 0, "too_close_to_tell": 6}, "mean_difference": -0.0822, "mean_absolute_difference_as_percent_of_the_mean_size": 35.9, "mean_absolute_difference_in_changes_between_members_as_percent_of_their_mean_size": 26.8}, "optB88-vdW against rev-vdW-DF2": {"on_each_member's_sign": {"agree": 9, "disagree": 0}, "on_each_pair's_order": {"agree": 30, "disagree": 0, "too_close_to_tell": 6}, "mean_difference": 0.0467, "mean_absolute_difference_as_percent_of_the_mean_size": 36.6, "mean_absolute_difference_in_changes_between_members_as_percent_of_their_mean_size": 35.6}, "RPBE against rev-vdW-DF2": {"on_each_member's_sign": {"agree": 9, "disagree": 0}, "on_each_pair's_order": {"agree": 28, "disagree": 4, "too_close_to_tell": 4}, "mean_difference": 0.0622, "mean_absolute_difference_as_percent_of_the_mean_size": 39.6, "mean_absolute_difference_in_changes_between_members_as_percent_of_their_mean_size": 48.2}}}, {"quantity": "the barrier, as the rise from the reactants to the highest of them, the top and the products, in eV", "methods_and_checks": ["Plane-wave PAW DFT. rev-vdW-DF2 made the structures and vibrations, from starts that learned potentials proposed, and r²SCAN+rVV10, optB88-vdW and RPBE are single points on those structures. optB88-vdW is close kin to rev-vdW-DF2, so their agreement shows little, and RPBE has no dispersion, so it binds large fragments too weakly. A star marks what is adsorbed. Each fragment is alone in its cell on a clean face, where a film that grows is crowded and rough. Energies are electronic, with no zero-point energy unless they say so. Against 15 barriers of small molecules on Ru, Rh, Ir and NiAl, derived from measurements (three are those of functionals that match molecular beams, one of them RPBE), the mean absolute error was 0.41 eV (46% of the mean size) in rev-vdW-DF2, 0.50 (55%) in r²SCAN+rVV10, 0.35 (39%) in optB88-vdW and 0.16 (18%) in RPBE. On average rev-vdW-DF2 put the 7 from the gas 0.56 eV (77%) too low, the 5 splittings on the surface 0.29 eV (31%) too low and the 3 recombinations 0.28 eV (22%) too high. In rev-vdW-DF2, 29 differences between them of over 0.2 eV (0.87 on average) were 58% off, and 86% had the right sign. So rev-vdW-DF2 missed our pass mark (0.2 eV and 25%, with differences under 50% off and 85% right in sign). RPBE met it. Trends between faces are barely tested. No measured case had a halogen, a precursor or a large ligand, or was on Mo or a silicide."], "members": [{"member": "Mo(111)", "rev-vdW-DF2": 0.34, "r²SCAN+rVV10": 0.34, "optB88-vdW": 0.46, "RPBE": 0.54}, {"member": "NiAl(110)", "rev-vdW-DF2": 1.06, "r²SCAN+rVV10": 1.07, "optB88-vdW": 1.11, "RPBE": 1.19}, {"member": "NiSi(010)", "rev-vdW-DF2": 1.28, "r²SCAN+rVV10": 1.29, "optB88-vdW": 1.31, "RPBE": 1.32}, {"member": "NiSi(111)", "note": "The top moves an atom of the slab by 1.0 Å, so it doesn't simply lie on the face as that was cut.", "rev-vdW-DF2": 1.27, "r²SCAN+rVV10": 1.29, "optB88-vdW": 1.28, "RPBE": 1.38}, {"member": "PtSi(011)", "rev-vdW-DF2": 1.31, "r²SCAN+rVV10": 1.24, "optB88-vdW": 1.46, "RPBE": 1.5}, {"member": "RhAl(110)", "rev-vdW-DF2": 0.86, "r²SCAN+rVV10": 0.78, "optB88-vdW": 1.02, "RPBE": 0.84}, {"member": "RuAl(100)", "rev-vdW-DF2": 0.95, "r²SCAN+rVV10": 0.82, "optB88-vdW": 1.16, "RPBE": 1.4}, {"member": "η₂-CuAl(001)", "rev-vdW-DF2": 1.46, "r²SCAN+rVV10": 1.62, "optB88-vdW": 1.43, "RPBE": 1.55}, {"member": "θ-CuAl₂(001)", "rev-vdW-DF2": 1.12, "r²SCAN+rVV10": 1.2, "optB88-vdW": 1.11, "RPBE": 1.17}], "agreement": {"margin": 0.05, "all methods but RPBE": {"on_each_member's_sign": {"agree": 9, "disagree": 0}, "on_each_pair's_order": {"agree": 27, "disagree": 0, "too_close_to_tell": 9}}, "all methods": {"on_each_member's_sign": {"agree": 9, "disagree": 0}, "on_each_pair's_order": {"agree": 25, "disagree": 3, "too_close_to_tell": 8}}, "r²SCAN+rVV10 against rev-vdW-DF2": {"on_each_member's_sign": {"agree": 9, "disagree": 0}, "on_each_pair's_order": {"agree": 31, "disagree": 0, "too_close_to_tell": 5}, "mean_difference": 0.0, "mean_absolute_difference_as_percent_of_the_mean_size": 5.8, "mean_absolute_difference_in_changes_between_members_as_percent_of_their_mean_size": 27.3}, "optB88-vdW against rev-vdW-DF2": {"on_each_member's_sign": {"agree": 9, "disagree": 0}, "on_each_pair's_order": {"agree": 29, "disagree": 0, "too_close_to_tell": 7}, "mean_difference": 0.0767, "mean_absolute_difference_as_percent_of_the_mean_size": 8.0, "mean_absolute_difference_in_changes_between_members_as_percent_of_their_mean_size": 27.5}, "RPBE against rev-vdW-DF2": {"on_each_member's_sign": {"agree": 9, "disagree": 0}, "on_each_pair's_order": {"agree": 27, "disagree": 3, "too_close_to_tell": 6}, "mean_difference": 0.138, "mean_absolute_difference_as_percent_of_the_mean_size": 13.3, "mean_absolute_difference_in_changes_between_members_as_percent_of_their_mean_size": 40.0}}}]}